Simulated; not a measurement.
{"formula": "NbIrSi", "space_group": "Pnma", "property": "phonon spectrum", "method": {"name": "harmonic phonons by finite displacements in r²SCAN", "program": "The DFT code for the forces and phonopy 4.13 for the interpolation, with our own scripts for the force constants and sums", "known_error": "In our tests on crystals that r²SCAN makes metals without moments, the entropy at 298 K was typically 2% from the measured one and at worst 13% too low (13 crystals), the highest optical frequency at Γ, without any longitudinal shift, typically 4% and at worst 14% (14), and the zone's boundary wasn't tested."}, "notes": ["The force constants are from frozen waves at 10 distinct wavevectors, on a superlattice that is at least 12 Å across.", "The electrons are smeared by 0.15 eV, which weakens any anomaly that comes from the Fermi surface.", "The sums over the modes are given whether or not the crystal survives to each temperature, and leave out anharmonicity, thermal expansion and the electrons' part.", "The k-points can move a metal's low modes far: in our tests a denser mesh raised one by half in one metal, and made a large imaginary one real in another.", "An instability that the Fermi surface causes between the calculated wavevectors could be missed, as could a weak one to a uniform strain.", "The Debye temperature is that of a Debye spectrum with the same mean frequency, and can lie far from the usual one, which rests on the sound waves.", "The dispersion's lines are in the reciprocal axes of the conventional cell, and run from Γ up to the wave that doubles the primitive cell. A point with * is interpolated, which is least sure for the lowest branches, and can make a real mode imaginary.", "Wavevectors q are in the reciprocal axes of the conventional cell.", "The values leave out spin–orbit coupling."], "caution": "Some of these results are doubtful; see the notes after them.", "structure": {"cell": {"a": 6.437, "b": 3.788, "c": 7.283}, "sites": [["Nb", "4c", 0.0237, 0.25, 0.1719], ["Ir", "4c", 0.1453, 0.25, 0.564], ["Si", "4c", 0.2703, 0.25, 0.8757]], "relaxed_in": "r²SCAN", "starting_structure": "a measured one from the Crystallography Open Database"}, "values": {"has_imaginary_modes": false, "highest_frequency_cm-1": 448, "optical_frequencies_at_gamma_cm-1": [88, 113, 125, 126, 135, 137, 142, 154, 155, 158, 158, 164, 178, 184, 185, 186, 192, 195, 203, 209, 215, 362, 368, 368, 382, 392, 400, 401, 402, 407, 410, 410, 448], "frequencies_at_zone_boundary_cm-1": {"q = (0, 0, 1/2)": [69, 69, 75, 75, 120, 120, 127, 127, 138, 138, 151, 151, 161, 161, 163, 163, 181, 181, 189, 189, 204, 204, 216, 216, 364, 364, 373, 373, 394, 394, 406, 406, 408, 408, 428, 428], "q = (1/2, 0, 0)": [76, 76, 83, 83, 121, 121, 128, 128, 130, 130, 148, 148, 167, 167, 170, 170, 170, 170, 191, 191, 199, 199, 216, 216, 365, 365, 370, 370, 399, 399, 400, 400, 404, 404, 435, 435], "q = (1/2, 0, 1/2)": [84, 84, 94, 94, 111, 111, 128, 128, 143, 143, 157, 157, 158, 158, 161, 161, 175, 175, 194, 194, 203, 203, 206, 206, 365, 365, 372, 372, 400, 400, 400, 400, 412, 412, 425, 425], "q = (0, 1/2, 0)": [95, 95, 118, 118, 128, 128, 133, 133, 137, 137, 138, 138, 171, 171, 175, 175, 178, 178, 179, 179, 195, 195, 206, 206, 349, 349, 369, 369, 409, 409, 411, 411, 418, 418, 426, 426], "q = (0, 1/2, 1/2)": [99, 99, 123, 123, 129, 129, 131, 131, 132, 132, 149, 149, 165, 165, 172, 172, 180, 180, 184, 184, 193, 193, 207, 207, 349, 349, 368, 368, 405, 405, 409, 409, 425, 425, 426, 426], "q = (1/2, 1/2, 0)": [106, 106, 106, 106, 127, 127, 127, 127, 146, 146, 146, 146, 161, 161, 161, 161, 186, 186, 186, 186, 198, 198, 198, 198, 360, 360, 360, 360, 408, 408, 408, 408, 426, 426, 426, 426], "q = (1/2, 1/2, 1/2)": [109, 109, 109, 109, 126, 126, 126, 126, 142, 142, 142, 142, 174, 174, 174, 174, 185, 185, 185, 185, 195, 195, 195, 195, 359, 359, 359, 359, 406, 406, 406, 406, 429, 429, 429, 429]}, "dispersion_cm-1": {"(ζ, 0, 0)": {"ζ = 0": [0, 0, 0, 88, 113, 125, 126, 135, 137, 142, 154, 155, 157, 158, 164, 178, 184, 185, 186, 192, 195, 203, 209, 215, 362, 368, 368, 382, 392, 400, 401, 402, 407, 410, 410, 448], "ζ = 1/4*": [44, 44, 74, 87, 110, 116, 130, 132, 136, 139, 149, 151, 160, 165, 168, 174, 178, 179, 190, 192, 195, 205, 209, 217, 362, 367, 368, 377, 394, 399, 401, 402, 405, 407, 420, 445], "ζ = 1/2": [76, 76, 83, 83, 121, 121, 128, 128, 130, 130, 148, 148, 167, 167, 170, 170, 170, 170, 191, 191, 199, 199, 216, 216, 365, 365, 370, 370, 399, 399, 400, 400, 404, 404, 435, 435]}, "(0, ζ, 0)": {"ζ = 0": [0, 0, 0, 88, 113, 125, 126, 135, 137, 142, 154, 155, 157, 158, 164, 178, 184, 185, 186, 192, 195, 203, 209, 215, 362, 368, 368, 382, 392, 400, 401, 402, 407, 410, 410, 448], "ζ = 1/4*": [65, 76, 111, 115, 118, 122, 124, 130, 133, 140, 145, 150, 154, 161, 162, 179, 180, 188, 190, 194, 197, 199, 200, 200, 355, 359, 369, 374, 401, 408, 408, 409, 412, 413, 415, 435], "ζ = 1/2": [95, 95, 118, 118, 128, 128, 133, 133, 137, 137, 138, 138, 171, 171, 175, 175, 178, 178, 179, 179, 195, 195, 206, 206, 349, 349, 369, 369, 409, 409, 411, 411, 418, 418, 426, 426]}, "(0, 0, ζ)": {"ζ = 0": [0, 0, 0, 88, 113, 125, 126, 135, 137, 142, 154, 155, 157, 158, 164, 178, 184, 185, 186, 192, 195, 203, 209, 215, 362, 368, 368, 382, 392, 400, 401, 402, 407, 410, 410, 448], "ζ = 1/4*": [37, 39, 71, 86, 102, 125, 128, 135, 135, 141, 152, 155, 158, 159, 165, 171, 183, 183, 186, 192, 199, 204, 212, 215, 362, 366, 369, 379, 392, 397, 404, 405, 407, 410, 415, 443], "ζ = 1/2": [69, 69, 75, 75, 120, 120, 127, 127, 138, 138, 151, 151, 161, 161, 163, 163, 181, 181, 189, 189, 204, 204, 216, 216, 364, 364, 373, 373, 394, 394, 406, 406, 408, 408, 428, 428]}}, "density_of_states": {"bin_width_cm-1": 25, "percent_of_modes": [0, 0, 1, 5, 11, 14, 13, 16, 7, 0, 0, 0, 0, 0, 11, 2, 17, 4]}, "mean_frequency_cm-1": 234, "mean_frequency_by_element_cm-1": {"Nb": 181, "Ir": 143, "Si": 376}, "debye_temperature_of_the_mean_frequency_K": 448, "widest_gap_cm-1": 132, "branch_groups": [{"branches": 24, "range_cm-1": [0, 217], "kinetic_energy_percent": {"Ir": 48, "Nb": 48}}, {"branches": 4, "range_cm-1": [349, 382], "kinetic_energy_percent": {"Si": 90}}, {"branches": 8, "range_cm-1": [392, 448], "kinetic_energy_percent": {"Si": 93}}], "zero_point_energy_meV_per_atom": 43.4, "vibrational_free_energy_meV_per_atom": {"50 K": 43, "100 K": 41, "200 K": 27, "298 K": 4, "600 K": -108, "1000 K": -315}, "vibrational_entropy_J_per_K_mol_atoms": {"50 K": 1.7, "100 K": 7.5, "200 K": 18.6, "298 K": 26.9, "600 K": 43.2, "1000 K": 55.7}, "isochoric_heat_capacity_J_per_K_mol_atoms": {"50 K": 4.7, "100 K": 12.2, "200 K": 19.4, "298 K": 22.0, "600 K": 24.1, "1000 K": 24.7}, "isochoric_specific_heat_at_298_K_J_per_g_K": 0.211, "mean_on_site_force_constant_N_per_m": {"Nb": 198, "Ir": 270, "Si": 243}, "rms_displacement_along_one_axis_at_298_K_Å": {"Nb": 0.058, "Ir": 0.052, "Si": 0.059}, "rms_displacement_along_one_axis_at_0_K_Å": {"Nb": 0.033, "Ir": 0.026, "Si": 0.042}, "rms_displacement_by_axis_at_298_K_Å": {"Nb": {"a": 0.054, "b": 0.065, "c": 0.054}, "Ir": {"a": 0.051, "b": 0.052, "c": 0.054}, "Si": {"a": 0.06, "b": 0.058, "c": 0.06}}}, "ground_state": {"method": "r²SCAN", "program": "dft", "energy_above_hull_meV_per_atom": 0, "magnetic_order": "none"}, "notes_on_the_results": {"notes": ["The zone's boundary is listed only where a wave doubles the cell. The softest mode there has 75% of its kinetic energy on Ir and 18% on Nb, and moves the atoms mostly along b. Ir moves furthest.", "It's calculated as a metal, without LO–TO splitting, so if the real crystal has a gap, the top of each band of modes may be too low."]}, "run_times": {"this_property": ["r²SCAN single point, 69 runs: from 14 s (12 atoms, 512 k-points) to 2.7 min (48 atoms, 128 k-points) on 16 vCPUs (AMD EPYC), summing to 92 min.", "phonopy, phonon spectrum and thermal properties from given force constants (12 atoms): 2 s on 4 vCPUs (AMD EPYC).", "phonopy, phonon density of states from given force constants (12 atoms): 2 s on 4 vCPUs (AMD EPYC).", "phonopy, phonon dispersion from given force constants (12 atoms): 2 s on 4 vCPUs (AMD EPYC).", "Together these used 24 vCPU-hours."]}}